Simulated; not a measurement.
{"formula": "La2Ni2Zn", "space_group": "Immm", "property": "phonon-limited electrical resistivity", "method": {"name": "Harmonic phonons and their coupling to the electrons by linear response in r²SCAN, without spin–orbit coupling, and then the Boltzmann equation, whose result our own script scales to the converged plasma energy", "program": "dft", "known_error": "In our tests it gave 0.35 to 1.6 times the measured resistivities of 37 compounds, and typically 0.85 times."}, "notes": ["The mesh of phonons stands for a supercell 12 Å wide. The electrons' smearing of 0.4 eV, with which the phonons were calculated, can hide a weak charge-density wave. For the sums over the Fermi surface, the phonons and their coupling were interpolated onto a much denser mesh.", "The resistivity that is given without an axis is the inverse of the conductivity's mean over directions, the mean free path is a mean too, and the plasma energy a root mean square.", "Spin fluctuations are left out, and if they are strong here they would add to the resistivity.", "In our tests on 20 superconductors, λ in r²SCAN was typically 1.5 times the value inferred from experiment."], "caution": "Some of these results are doubtful; see the notes after them.", "values": {"resistivity_300K_microohm_cm": 78, "resistivity_by_axis_300K_microohm_cm": {"a": 56, "b": 82, "c": 120}, "resistivity_rise_300K_percent_per_K": 0.34, "resistivity_77K_microohm_cm": 17, "resistivity_of_8nm_wire_along_best_of_three_axes_300K_microohm_cm": 69, "current_weighted_mean_free_path_300K_nm": 2.5, "drude_lifetime_300K_fs": 5.4, "electronic_thermal_conductivity_by_wiedemann_franz_300K_W_per_m_K": 9.3, "plasma_energy_eV": 3.4, "plasma_energy_by_axis_eV": {"a": 4.0, "b": 3.4, "c": 2.6}, "root_mean_square_fermi_speed_1e6_m_per_s": 0.33, "states_of_both_spins_at_fermi_level_per_eV_per_atom": 0.82, "electron_phonon_coupling_lambda": 0.77, "transport_electron_phonon_coupling": 0.79, "phonon_energy_below_which_half_of_the_transport_coupling_lies_meV": 9.2, "phonon_energy_below_which_half_of_the_resistivity_at_77K_lies_meV": 8.6}, "structure": {"cell": {"a": 4.41, "b": 5.48, "c": 8.415}, "sites": [["La", "4i", 0, 0, 0.3033], ["Ni", "4g", 0, 0.2473, 0], ["Zn", "2b", 0, 0.5, 0.5]], "relaxed_in": "r²SCAN", "starting_structure": "a calculated one from the Materials Project"}, "ground_state": {"method": "r²SCAN", "program": "dft", "energy_above_hull_meV_per_atom": 3, "magnetic_order": "none"}, "notes_on_the_results": {"notes": ["The density of states is averaged over much less than 0.1 eV, and a mean over that range differs from it.", "In μΩ cm, the resistivity is 1207 times the transport coupling, λ_tr, over the square of the plasma energy in eV, times 0.99 for how fully 300 K excites the phonons, and times 0.96 for the rest: the current favours the states that scatter least, and the bands change within kT of the Fermi level. The rise with temperature and the value at 77 K are by Ziman's formula, which at 77 K lay 10 to 80% above the full Boltzmann equation in our tests.", "The mean free path is so short that a real crystal's resistivity would begin to saturate, below the value given. The wire is a square one along a, the best of three directions at right angles, whose walls scatter every electron diffusely. Wires in other directions may differ: in our two tests on cubic metals, they gave up to 7% more in NiAl, and about twice as much in ReO₃.", "The mean free path isn't scaled to the converged plasma energy, and its convergence with the mesh for the Fermi surface wasn't checked. With an eighth of the points on the mesh for the Fermi surface, the resistivity comes out within 1%, and the wire's differs by under 1%. The full mesh's density of states is within 3% of the converged one. The phonons' own mesh wasn't refined. At q = (0, 0.5, 0.5) and q = (0.5, 0, 0.5) in the reciprocal axes of the cell that is given, where a distortion would double the primitive cell, the phonons are merely interpolated, so an instability there could be missed."]}, "run_times": {"this_property": ["r²SCAN single point, 2 runs (5 atoms): 10 s (5×5×5 k-mesh) and 19 s (864 k-points) on 4 vCPUs (Intel Xeon).", "r²SCAN relaxation (5 atoms, 432 k-points, 2 steps): 7 s on 4 vCPUs (AMD EPYC).", "r²SCAN DFPT electron–phonon coupling with its ground state, Boltzmann resistivity and Eliashberg equations (5 atoms, 432 k-points, 16-point q-mesh, 8,192-point fine k- and q-mesh): 76 min on 60 vCPUs (Intel Xeon).", "Together these used 76 vCPU-hours."]}}